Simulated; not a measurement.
{"material": "Cmcm CaAg(010) on P4₂/mnm RuO₂(110)", "family": "joints between two conductors", "design": {"substrate": "RuO2", "film": "CaAg", "fit": 1}, "method": "One abrupt interface between two stoichiometric slabs in vacuum, at 0 K, with the film strained to the substrate. Indices are on the axes of each space group's standard setting. Each crystal was relaxed beforehand in r²SCAN+rVV10 in VASP. The learned potential PET-MAD ranked its faces and endings, and with D3 chose the arrangement, and but for magnetic metals and some other magnets set the film's thinning and inner displacements and each slab's far face, which DFT holds as they are. r²SCAN+rVV10 in our DFT code (PAW, 480 eV, dipole correction) relaxed up to 6 Å on each side of the interface, and the same atoms of each slab alone, for up to three pairs of endings. The values are those of the pair with the highest work of separation less the cost of its two cuts, which is the potential's less what the bare slabs gain in DFT.", "check_against_measurements": {"summary": "The works were compared with published values for 30 pairs. The 6 pairs of solid elements, whose values rest on estimated surface energies, were 0.27 J/m² off (root mean square), but the 24 of a metal on a carbide, nitride or boride, mostly measured as liquid drops and then raised by 28% (the median by which the solid metals' calculated surface energies exceed their liquids' measured surface tensions), were 1.3 J/m² too high on average, and their differences hardly beat predicting none (1.15 against 1.26 J/m²). The work functions of 41 faces, nearly all of elements, were 0.31 eV off, and 0.11 eV too low on average. Works between other compounds, and the distance, are unchecked. About a fifth of the library was added after this comparison: most of its magnets, ordered alloys and semimetals, every crystal of over 24 atoms, and those with Pr, Nd or a noble gas.", "properties": {"work of separation": {"bar": "missed, with an error in a change of 1.18 J/m², against a bar of 0.45 and 1.44 for predicting no change", "least_change_taken_as_resolved": "1.45 J/m²"}, "contact potential": {"bar": "missed, with an error in a change of 0.41 eV, against a bar of 0.30 and 0.82 for predicting no change", "least_change_taken_as_resolved": "0.45 eV"}}}, "warnings": ["Nothing tests how far the two crystals would react in time, or whether this interface could be grown. Other faces, endings or oxygen contents can give very different values."], "caution": "Some of these results are doubtful; see the notes after them.", "substrate": {"formula": "RuO2", "space_group": "P4_2/mnm", "lattice_lengths_A": [4.469, 4.469, 3.11], "face": "(110)", "cells_in_the_ending": 1, "outer_planes_before_relaxing": "O, Ru₂O₂ at 1.2 Å, O at 2.5 Å", "on_the_relaxed_bare_face": "each element's outermost atom lies at a depth of 0.0 Å for O and 1.1 Å for Ru", "bare_work_function_eV": 5.49}, "film": {"formula": "CaAg", "space_group": "Cmcm", "lattice_lengths_A": [3.979, 11.276, 4.695], "face": "(010)", "cells_in_the_ending": 1, "outer_planes_before_relaxing": "Ca, Ag at 0.8 Å, Ag at 2.4 Å", "on_the_relaxed_bare_face": "each element's outermost atom lies at a depth of 0.0 Å for Ca and 0.7 Å for Ag", "note": "The lattice lengths are the unstrained crystal's, and the bare levels the strained film's.", "bare_work_function_eV": 2.67}, "fit": "5 cells of CaAg(010) on 5 of RuO₂(110), with [10-1] along [1-10], in 98.3 Å² and 180 atoms; the film is strained by +4.5% and +0.7% in the plane and −2.3% along its normal", "values": {"work_of_separation_J_per_m2": 2.93, "shortest_distance_across_A": 2.16, "contact_potential_eV": -2.82}, "standard_errors": {}, "definitions": {"work_of_separation_J_per_m2": "The energy to part the interface into two relaxed slabs, with the film still strained.", "shortest_distance_across_A": "The shortest distance between an atom of the substrate and one of the film.", "contact_potential_eV": "The film's work function less the substrate's, on the bare faces that join."}, "search": ["the learned potential PET-MAD, with D3's dispersion, relaxed 32 placings, and has a work of separation of 2.92 J/m² for this one", "RuO₂ ends, before relaxing and in one cell of its face, in O, Ru₂O₂ at 1.2 Å, O at 2.5 Å", "CaAg ends, before relaxing and in one cell of its face, in Ca, Ag at 0.8 Å, Ag at 2.4 Å"], "other_endings": [], "bonding": "shortest distance across 2.16 Å (Ca–O, the film's atom first); contacts within 1.17 times their covalent radii and 0.7 Å of both atoms' shortest: Ca–O 15.3 per nm² at 2.16–2.64 Å, Ca–Ru 5.1 per nm² at 2.73–2.76 Å, Ag–Ru 3.1 per nm² at 2.94–3.27 Å", "structure": {"cell_A": [[0.0, 6.32, 0.0], [-15.551, 0.0, 0.0], [0.0, 0.0, 40.32]], "symbols": "O Ru Ru O O O O Ru Ru O O O O Ru Ru O O O O Ru Ru O O O O Ru Ru O O O O Ru Ru O O O O Ru Ru O O O O Ru Ru O O O O Ru Ru O O O O Ru Ru O O O O Ru Ru O O O O Ru Ru O O O O Ru Ru O O O O Ru Ru O O O O Ru Ru O O O O Ru Ru O O O O Ru Ru O O O O Ru Ru O O O O Ru Ru O O O O Ru Ru O O O Ca Ag Ag Ca Ca Ag Ag Ca Ca Ag Ag Ca Ca Ag Ag Ca Ca Ag Ag Ca Ca Ag Ag Ca Ca Ag Ag Ca Ca Ag Ag Ca Ca Ag Ag Ca Ca Ag Ag Ca Ca Ag Ag Ca Ca Ag Ag Ca Ca Ag Ag Ca Ca Ag Ag Ca Ca Ag Ag Ca", "substrate_atoms": 120, "positions_from_the_learned_potential_A": [[-12.45, 0.0, 6.57], [-12.44, 3.16, 7.83], [-10.89, 0.0, 7.66], [-10.88, 1.96, 7.69], [-10.88, 4.36, 7.69], [-12.44, 0.0, 8.95], [-12.44, 3.16, 9.7], [-12.44, 0.0, 10.89], [-10.89, 3.16, 10.92], [-10.88, 5.1, 10.9], [-10.88, 1.22, 10.9], [-12.44, 3.16, 12.14], [-12.44, 0.0, 12.84], [-12.44, 3.16, 14.07], [-10.89, 6.32, 14.09], [-10.89, 1.94, 14.08], [-10.89, 4.38, 14.07], [-12.44, 6.3, 15.31], [-12.44, 3.16, 16.01], [-12.42, 0.01, 17.23], [-10.88, 3.14, 17.22], [-10.89, 5.08, 17.31], [-10.88, 1.22, 17.28], [-12.5, 3.19, 18.61], [-9.34, 0.0, 6.57], [-9.33, 3.16, 7.83], [-7.78, 0.0, 7.66], [-7.77, 1.96, 7.69], [-7.77, 4.36, 7.69], [-9.33, 0.0, 8.95], [-9.33, 3.16, 9.7], [-9.33, 0.0, 10.89], [-7.78, 3.16, 10.92], [-7.77, 5.1, 10.9], [-7.77, 1.22, 10.9], [-9.33, 3.16, 12.14], [-9.33, 0.0, 12.84], [-9.33, 3.16, 14.07], [-7.78, 0.0, 14.08], [-7.77, 1.94, 14.07], [-7.78, 4.38, 14.08], [-9.33, 0.02, 15.32], [-9.33, 3.16, 16.01], [-9.34, 6.31, 17.25], [-7.76, 3.2, 17.19], [-7.77, 5.11, 17.24], [-7.76, 1.23, 17.32], [-9.26, 3.13, 18.57], [-6.22, 0.0, 6.57], [-6.22, 3.16, 7.83], [-4.67, 0.0, 7.66], [-4.66, 1.96, 7.69], [-4.66, 4.36, 7.69], [-6.22, 0.0, 8.95], [-6.22, 3.16, 9.7], [-6.22, 0.0, 10.89], [-4.67, 3.16, 10.92], [-4.66, 5.1, 10.9], [-4.66, 1.22, 10.9], [-6.22, 3.16, 12.14], [-6.22, 0.0, 12.84], [-6.22, 3.16, 14.06], [-4.66, 0.0, 14.07], [-4.66, 1.94, 14.07], [-4.66, 4.38, 14.07], [-6.22, 0.01, 15.27], [-6.21, 3.16, 15.99], [-6.22, 6.31, 17.16], [-4.66, 3.11, 17.2], [-4.66, 5.09, 17.33], [-4.67, 1.2, 17.26], [-6.2, 3.18, 18.59], [-3.11, 0.0, 6.57], [-3.11, 3.16, 7.83], [-1.56, 0.0, 7.66], [-1.55, 1.96, 7.69], [-1.55, 4.36, 7.69], [-3.11, 0.0, 8.95], [-3.11, 3.16, 9.7], [-3.11, 0.0, 10.89], [-1.56, 3.16, 10.92], [-1.55, 5.1, 10.9], [-1.55, 1.22, 10.9], [-3.11, 3.16, 12.14], [-3.11, 0.0, 12.84], [-3.11, 3.16, 14.07], [-1.56, 0.0, 14.07], [-1.56, 1.94, 14.07], [-1.56, 4.38, 14.07], [-3.11, 0.0, 15.3], [-3.12, 3.17, 16.0], [-3.1, 0.02, 17.21], [-1.56, 3.24, 17.19], [-1.55, 5.14, 17.25], [-1.55, 1.26, 17.36], [-3.11, 3.18, 18.57], [-0.0, 0.0, 6.57], [-15.55, 3.16, 7.83], [-14.0, 0.0, 7.66], [-14.0, 1.96, 7.69], [-13.99, 4.36, 7.69], [-15.55, 0.0, 8.95], [-0.0, 3.16, 9.7], [-15.55, 0.0, 10.89], [-14.0, 3.16, 10.92], [-13.99, 5.1, 10.9], [-13.99, 1.22, 10.9], [0.0, 3.16, 12.14], [0.0, 0.0, 12.84], [-0.0, 3.16, 14.06], [-13.99, 6.32, 14.08], [-13.99, 1.94, 14.08], [-14.0, 4.38, 14.07], [-15.55, 6.32, 15.28], [-0.0, 3.17, 15.99], [-0.0, 0.03, 17.17], [-14.0, 3.13, 17.19], [-14.0, 5.1, 17.32], [-13.99, 1.22, 17.25], [-0.01, 3.18, 18.55], [-15.51, 4.13, 33.75], [-12.4, 4.77, 33.01], [-13.95, 2.87, 31.45], [-13.96, 6.03, 30.71], [-13.95, 2.87, 28.33], [-13.95, 6.03, 27.57], [-12.4, 1.61, 25.99], [-12.4, 4.76, 25.22], [-0.03, 3.94, 22.9], [-12.62, 5.25, 22.13], [-13.23, 1.13, 20.0], [-10.84, 3.63, 19.96], [-3.07, 0.34, 33.75], [-15.51, 0.98, 33.01], [-1.51, 5.4, 31.45], [-1.52, 2.24, 30.71], [-1.51, 5.39, 28.33], [-1.51, 2.24, 27.57], [-15.51, 4.13, 25.99], [-15.51, 0.97, 25.22], [-3.07, 0.24, 22.88], [-15.18, 0.62, 21.97], [-1.63, 5.34, 20.55], [-14.14, 4.52, 19.56], [-9.29, 5.4, 33.75], [-6.18, 6.03, 33.01], [-7.73, 4.14, 31.45], [-7.74, 0.97, 30.71], [-7.73, 4.13, 28.33], [-7.73, 0.97, 27.57], [-6.18, 2.87, 25.99], [-6.18, 6.03, 25.22], [-9.29, 5.4, 22.86], [-6.29, 6.12, 22.02], [-8.09, 5.16, 20.08], [-4.67, 4.47, 19.61], [-6.18, 2.87, 33.75], [-3.07, 3.51, 33.01], [-4.62, 1.61, 31.45], [-4.63, 4.77, 30.71], [-4.62, 1.6, 28.33], [-4.62, 4.76, 27.57], [-3.07, 0.34, 25.99], [-3.07, 3.5, 25.22], [-6.17, 2.95, 22.86], [-3.08, 3.37, 22.14], [-4.48, 1.31, 20.51], [-1.5, 2.01, 19.66], [-12.4, 1.61, 33.75], [-9.29, 2.24, 33.01], [-10.84, 0.35, 31.45], [-10.85, 3.5, 30.71], [-10.84, 0.34, 28.33], [-10.84, 3.5, 27.57], [-9.29, 5.4, 25.99], [-9.29, 2.24, 25.22], [-12.37, 1.86, 22.85], [-9.23, 2.18, 22.24], [-10.55, 0.36, 20.35], [-7.67, 1.82, 19.58]], "relaxed_positions_A": [[-12.45, 0.0, 6.57], [-12.44, 3.16, 7.83], [-10.89, 0.0, 7.66], [-10.88, 1.96, 7.69], [-10.88, 4.36, 7.69], [-12.44, 0.0, 8.95], [-12.44, 3.16, 9.7], [-12.44, 0.0, 10.89], [-10.89, 3.16, 10.92], [-10.88, 5.1, 10.9], [-10.88, 1.22, 10.9], [-12.44, 3.16, 12.14], [-12.44, 0.0, 12.84], [-12.44, 3.15, 14.07], [-10.88, 6.31, 14.09], [-10.89, 1.92, 14.08], [-10.89, 4.38, 14.08], [-12.44, 6.29, 15.31], [-12.44, 3.13, 16.0], [-12.42, -0.02, 17.25], [-10.89, 3.1, 17.2], [-10.88, 5.05, 17.39], [-10.89, 1.19, 17.28], [-12.51, 3.17, 18.6], [-9.34, 0.0, 6.57], [-9.33, 3.16, 7.83], [-7.78, 0.0, 7.66], [-7.77, 1.96, 7.69], [-7.77, 4.36, 7.69], [-9.33, 0.0, 8.95], [-9.33, 3.16, 9.7], [-9.33, 0.0, 10.89], [-7.78, 3.16, 10.92], [-7.77, 5.1, 10.9], [-7.77, 1.22, 10.9], [-9.33, 3.16, 12.14], [-9.33, 0.0, 12.84], [-9.33, 3.16, 14.07], [-7.78, -0.01, 14.09], [-7.78, 1.93, 14.08], [-7.78, 4.38, 14.08], [-9.33, -0.01, 15.34], [-9.34, 3.15, 15.99], [-9.34, 6.29, 17.3], [-7.76, 3.19, 17.17], [-7.76, 5.09, 17.27], [-7.77, 1.23, 17.31], [-9.28, 3.1, 18.54], [-6.22, 0.0, 6.57], [-6.22, 3.16, 7.83], [-4.67, 0.0, 7.66], [-4.66, 1.96, 7.69], [-4.66, 4.36, 7.69], [-6.22, 0.0, 8.95], [-6.22, 3.16, 9.7], [-6.22, 0.0, 10.89], [-4.67, 3.16, 10.92], [-4.66, 5.1, 10.9], [-4.66, 1.22, 10.9], [-6.22, 3.16, 12.14], [-6.22, 0.0, 12.84], [-6.22, 3.16, 14.06], [-4.66, -0.0, 14.08], [-4.67, 1.93, 14.07], [-4.67, 4.39, 14.07], [-6.23, -0.0, 15.29], [-6.21, 3.16, 15.98], [-6.21, 6.31, 17.2], [-4.66, 3.11, 17.17], [-4.66, 5.08, 17.31], [-4.67, 1.21, 17.25], [-6.2, 3.17, 18.54], [-3.11, 0.0, 6.57], [-3.11, 3.16, 7.83], [-1.56, 0.0, 7.66], [-1.55, 1.96, 7.69], [-1.55, 4.36, 7.69], [-3.11, 0.0, 8.95], [-3.11, 3.16, 9.7], [-3.11, 0.0, 10.89], [-1.56, 3.16, 10.92], [-1.55, 5.1, 10.9], [-1.55, 1.22, 10.9], [-3.11, 3.16, 12.14], [-3.11, 0.0, 12.84], [-3.11, 3.16, 14.06], [-1.56, -0.01, 14.08], [-1.56, 1.93, 14.07], [-1.55, 4.38, 14.07], [-3.11, -0.0, 15.31], [-3.11, 3.16, 15.98], [-3.1, 0.02, 17.23], [-1.56, 3.23, 17.17], [-1.55, 5.13, 17.24], [-1.55, 1.27, 17.34], [-3.12, 3.17, 18.54], [-0.0, 0.0, 6.57], [-15.55, 3.16, 7.83], [-14.0, 0.0, 7.66], [-14.0, 1.96, 7.69], [-13.99, 4.36, 7.69], [-15.55, 0.0, 8.95], [-0.0, 3.16, 9.7], [-15.55, 0.0, 10.89], [-14.0, 3.16, 10.92], [-13.99, 5.1, 10.9], [-13.99, 1.22, 10.9], [0.0, 3.16, 12.14], [0.0, 0.0, 12.84], [-0.0, 3.15, 14.06], [-13.99, 6.31, 14.08], [-14.0, 1.92, 14.07], [-13.99, 4.38, 14.07], [-15.54, 6.31, 15.28], [-0.01, 3.16, 15.98], [-0.01, 0.02, 17.19], [-14.01, 3.11, 17.16], [-14.01, 5.08, 17.29], [-13.99, 1.2, 17.26], [-0.01, 3.16, 18.52], [-15.49, 4.18, 33.69], [-12.37, 4.82, 32.95], [-13.93, 2.92, 31.39], [-13.93, 6.08, 30.65], [-13.93, 2.92, 28.27], [-13.93, 6.08, 27.51], [-12.38, 1.66, 25.93], [-12.38, 4.81, 25.16], [-0.04, 4.0, 22.86], [-12.66, 5.35, 22.06], [-13.13, 1.12, 19.86], [-10.83, 3.94, 19.79], [-3.04, 0.39, 33.69], [-15.48, 1.03, 32.95], [-1.49, 5.45, 31.39], [-1.49, 2.29, 30.65], [-1.49, 5.44, 28.27], [-1.49, 2.29, 27.51], [-15.49, 4.18, 25.93], [-15.49, 1.02, 25.16], [-3.08, 0.28, 22.78], [-15.14, 0.62, 21.84], [-1.65, 5.35, 20.45], [-14.17, 4.5, 19.53], [-9.26, 5.45, 33.69], [-6.15, 6.08, 32.95], [-7.71, 4.19, 31.39], [-7.71, 1.02, 30.65], [-7.71, 4.18, 28.27], [-7.71, 1.02, 27.51], [-6.16, 2.92, 25.93], [-6.16, 6.08, 25.16], [-9.23, 5.52, 22.77], [-6.25, 6.15, 21.93], [-8.04, 5.23, 19.94], [-4.67, 4.46, 19.58], [-6.15, 2.92, 33.69], [-3.04, 3.56, 32.95], [-4.6, 1.66, 31.39], [-4.6, 4.82, 30.65], [-4.6, 1.65, 28.27], [-4.6, 4.81, 27.51], [-3.05, 0.39, 25.93], [-3.05, 3.55, 25.16], [-6.13, 2.97, 22.81], [-3.07, 3.39, 22.08], [-4.49, 1.28, 20.32], [-1.52, 2.03, 19.64], [-12.38, 1.66, 33.69], [-9.26, 2.29, 32.95], [-10.82, 0.4, 31.39], [-10.82, 3.55, 30.65], [-10.82, 0.39, 28.27], [-10.82, 3.55, 27.51], [-9.27, 5.45, 25.93], [-9.27, 2.29, 25.16], [-12.32, 1.95, 22.74], [-9.25, 2.36, 22.17], [-10.46, 0.54, 20.31], [-7.68, 1.87, 19.58]], "largest_force_eV_per_A": 0.043}, "notes_on_the_results": {"warnings": ["The joined cell has rearranged, moving an atom of Ag in CaAg by 2.0 Å, and another search could end elsewhere."]}, "run_times": ["structure search with the learned potential PET-MAD and D3 (180 atoms): 370 s on 16 vCPUs (AMD EPYC).", "r²SCAN+rVV10 relaxation of a slab in our DFT code, 3 runs (60 to 180 atoms): 60 to 886 s each on 16 vCPUs (Intel Xeon).", "r²SCAN+rVV10 single point of a slab in our DFT code, 3 runs (60 to 180 atoms): 37 to 372 s each on 16 vCPUs (AMD EPYC)."]}